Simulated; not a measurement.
{"formula": "MnFeAl2", "space_group": "Cmmm", "property": "relaxed structure and formation energy", "method": {"name": "r²SCAN", "program": "dft", "known_error": "On magnetic metals in our tests, it missed measured formation enthalpies by 0.08 eV per atom and volumes by 2% on average. Its competing phases and elements may have used any of our builds. Put on one zero, their energies agreed within 0.13 meV per atom in nine of ten, but about one magnetic run in fifty ended in another state."}, "notes": ["A learned potential took the relaxation's first steps, and DFT finished it. No distortion of lower symmetry was looked for, except any that an order of spins or orbitals brings, so the crystal may be unstable against one.", "In our tests the cohesive energies of 22 transition metals missed by 0.4 eV per atom on average, and a compound carries its elements' errors in proportion.", "The states at the Fermi level are averaged over about 0.1 eV.", "The formation energy is relative to antiferromagnetic δ-Mn (lower in r²SCAN than its usual form), ferromagnetic bcc Fe and fcc Al.", "r²SCAN puts the magnetic metals Cr, Fe and Co too low in energy beside many of their compounds, so one that has been made can seem unstable, most of all where that element is among its competing phases. In our tests, the formation energies of CoSb, Co₂P, Zr₂Co, HfCo₂, FeGe, FeSi and Cr₃Si lay about 0.1 to 0.2 eV per atom above measured ones, but those of Pt's alloys with Cr or Fe (CrPt₃, FePt, FePt₃ and Fe₃Pt) lay about as far below.", "r²SCAN can give a metal moments that are too large, or that the real one lacks, and can choose the wrong order."], "structure": {"cell": {"a": 5.383, "b": 7.343, "c": 2.707}, "sites": [["Mn", "2a", 0, 0, 0], ["Fe", "2b", 0.5, 0, 0], ["Al", "4f", 0.25, 0.25, 0.5]], "relaxed_in": "r²SCAN", "before_relaxation": {"source": "a calculated one from the Alexandria database", "space_group": "Cmmm", "cell": {"a": 5.42, "b": 6.907, "c": 2.737}, "sites": [["Mn", "2a", 0, 0, 0], ["Fe", "2b", 0.5, 0, 0], ["Al", "4f", 0.25, 0.25, 0.5]]}}, "values": {"formation_energy_eV_per_atom": -0.287, "energy_above_hull_meV_per_atom": 4, "cohesive_energy_eV_per_atom": 4.06, "band_gap_eV": 0.0, "states_at_fermi_level_per_eV_per_atom": 0.38, "unenhanced_sommerfeld_coefficient_mJ_per_K2_per_mol_of_atoms": 0.89, "density_g_per_cm3": 5.11, "volume_Å3_per_atom": 13.37, "magnetic_order": "antiferromagnetic", "kind_of_order_is_decided_in_this_method": true, "net_moment_μB_per_formula_unit": 0.0, "dimensions_of_bonding": 3, "is_polar": false, "nearest_neighbours_Å": {"Fe–Al": 2.65, "Mn–Al": 2.65}, "neighbours": {"Mn": "8 Al at 2.65 Å, 2 Fe at 2.69 Å and 2 Mn at 2.71 Å [cuboctahedron]", "Fe": "8 Al at 2.65 Å, 2 Mn at 2.69 Å and 2 Fe at 2.71 Å [cuboctahedron]", "Al": "4 Fe at 2.65 Å, 4 Mn at 2.65 Å and 4 Al (2 at 2.69 and 2 at 2.71 Å) [cuboctahedron]"}, "lowest_mixture_of_other_formulas": [{"formula": "MnFe5Al6", "space_group": "Cmmm", "share_of_atoms": 0.6, "formation_energy_eV_per_atom": -0.268, "structure_is_from": "Alexandria"}, {"formula": "MnAl", "space_group": "P4/mmm", "share_of_atoms": 0.4, "formation_energy_eV_per_atom": -0.324, "structure_is_from": "the Materials Project"}], "energy_above_that_mixture_meV_per_atom": 4}, "measured": ["Measured on MnAl2Fe (alloy, Pm-3m): saturation moment per atom 0.4725 μB (5 K, vibrating sample magnetometry).", "Measured on MnAl2Fe (alloy, Pm-3m): saturation moment per atom 0.44 μB (2 K, SQUID)."], "notes_on_the_results": {"notes": ["The hull is built from a list of measured and predicted phases of these elements, in the same method. Most of those were relaxed by a learned potential and then loosely by DFT, which in a few left the potential's cell as it was. Where a further search of such a phase's structure and magnetic order ended lower and lowers the hull, that result counts.", "Another structure of this formula, one from our own calculations in space group I4/mmm, lies 4 meV per atom below the crystal, which counts as a tie, and has nearly the same volume."]}, "run_times": {"relaxation_and_ground_state": ["The learned potential PET-OMat, first guess at the structure, which DFT may not use (4 atoms): 7 s on 4 vCPUs (AMD EPYC).", "r²SCAN single point, 19 runs: from 8 s (4 atoms, 216 k-points, spin-polarised) to 15 s (8 atoms, 432 k-points, spin-polarised, light settings) on 4 vCPUs (AMD EPYC), summing to 3.4 min.", "r²SCAN single point, 5 runs (spin-polarised): from 7 s (8 atoms, 840 k-points) to 10 s (16 atoms, 240 k-points, light settings) on 16 vCPUs (AMD EPYC), summing to 44 s.", "r²SCAN relaxation, 5 runs (spin-polarised): from 8 s (8 atoms, 360 k-points, 6 steps) to 28 s (8 atoms, 384 k-points, 13 steps) on 16 vCPUs (AMD EPYC), summing to 80 s.", "r²SCAN single point with band energies (8 atoms, 840 k-points, bands at 355 k-points, spin-polarised): 13 s on 16 vCPUs (AMD EPYC).", "Together these used 51 vCPU-minutes."]}}